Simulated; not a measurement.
{"formula": "CoAuS2", "space_group": "P6_3/mmc", "property": "relaxed structure and formation energy", "method": {"name": "r²SCAN", "program": "dft", "known_error": "On compounds other than oxides and halides in our tests, it missed measured formation enthalpies by 0.06 eV per atom and volumes by 1.6% on average. Its competing phases and elements may have used one too. Put on one zero, their energies agreed within 0.13 meV per atom in nine of ten, but about one magnetic run in fifty ended in another state."}, "notes": ["A learned potential took the relaxation's first steps, and DFT finished it. No distortion of lower symmetry was looked for, except any that an order of spins or orbitals brings, so the crystal may be unstable against one.", "The values with spin–orbit coupling rest on a further run, with no atom moved. All the others leave it out.", "The hull is built from a list of measured and predicted phases of these elements, in the same method. Most of those were relaxed by a learned potential and then loosely by DFT, which in a few left the potential's cell as it was.", "In our tests the cohesive energies of 22 transition metals missed by 0.4 eV per atom on average, and a compound carries its elements' errors in proportion.", "The formation energy is relative to ferromagnetic fcc Co (lower in r²SCAN than its usual form), fcc Au and orthorhombic S₈.", "With spin–orbit coupling a gap in r²SCAN is usually too narrow, so it needn't be nearer the real one than the gap without."], "caution": "Some of these results are doubtful; see the notes after them.", "values": {"formation_energy_eV_per_atom": -0.439, "energy_above_hull_meV_per_atom": 0, "cohesive_energy_eV_per_atom": 3.95, "band_gap_eV": 0.55, "gap_is_direct": false, "least_direct_gap_eV": 1.18, "density_g_per_cm3": 7.89, "volume_Å3_per_atom": 16.85, "magnetic_order": "none", "formation_energy_with_spin_orbit_eV_per_atom": -0.433, "band_gap_with_spin_orbit_eV": 0.44, "least_direct_gap_with_spin_orbit_eV": 1.16, "dimensions_of_bonding": 3, "is_polar": false, "nearest_neighbours_Å": {"Co–S": 2.25, "Au–S": 2.31}, "neighbours": {"Co": "6 S at 2.25 Å [CoS₆ octahedron, angles 83 to 97°]", "Au": "2 S at 2.31 Å (180° apart)", "S": "3 Co at 2.25 Å and 1 Au at 2.31 Å"}, "shortest_distances_of_other_pairs_Å": {"Co–Co": 3.36, "Au–Au": 3.36, "Co–Au": 3.96}, "lowest_mixture_of_other_formulas": [{"formula": "Co3S4", "space_group": "Fd-3m", "share_of_atoms": 0.438, "formation_energy_eV_per_atom": -0.541, "structure_is_from": "the Materials Project"}, {"formula": "Au2S", "space_group": "Pn-3m", "share_of_atoms": 0.375, "formation_energy_eV_per_atom": -0.112, "structure_is_from": "the Materials Project"}, {"formula": "CoS2", "space_group": "Pa-3", "share_of_atoms": 0.188, "formation_energy_eV_per_atom": -0.46, "structure_is_from": "the Materials Project"}], "energy_above_that_mixture_meV_per_atom": -74}, "structure": {"cell": {"a": 3.356, "c": 13.816}, "sites": [["Co", "2a", 0, 0, 0], ["Au", "2c", "1/3", "2/3", 0.25], ["S", "4f", "1/3", "2/3", 0.0825]], "relaxed_in": "r²SCAN", "before_relaxation": {"source": "a calculated one from the Alexandria database", "space_group": "P6_3/mmc", "cell": {"a": 3.375, "c": 13.881}, "sites": [["Co", "2a", 0, 0, 0], ["Au", "2c", "1/3", "2/3", 0.25], ["S", "4f", "1/3", "2/3", 0.081]]}}, "notes_on_the_results": {"notes": ["With a gap as narrow as this crystal's, r²SCAN can put the wrong valley lowest, as it does in Ge.", "Through its 6 S, Co shares edges with 6 Co. That count leaves out Au.", "Another structure of this formula, one from OQMD in space group R-3m, lies 2 meV per atom below the crystal, which counts as a tie, and has nearly the same volume.", "No lower state came from starting with parallel or opposed spins.", "The band gap is indirect, from Γ to a point near k = (0.33, 0, 0). The least direct gap lies at a point near k = (0.27, 0, 0). Here k is in the reciprocal axes of the conventional cell.", "At its size, the gap in r²SCAN is typically 20 to 40% too narrow, by our tests, and can be under half the real one."]}, "run_times": {"relaxation_and_ground_state": ["The learned potential PET-OMat, first guess at the structure, which DFT may not use (8 atoms): 10 s on 4 vCPUs (AMD EPYC).", "r²SCAN single point, 9 runs (8 atoms): from 7 s (128 k-points) to 25 s (400 k-points, spin-polarised, light settings) on 4 vCPUs (AMD EPYC), summing to 2.2 min.", "r²SCAN single point, 3 runs (16 atoms, spin-polarised, light settings): from 13 s (200 k-points) to 24 s (150 k-points) on 16 vCPUs (AMD EPYC), summing to 52 s.", "r²SCAN relaxation (8 atoms, 243 k-points, 6 steps): 16 s on 4 vCPUs (AMD EPYC).", "r²SCAN single point with band energies, 2 runs (8 atoms, 243 k-points): 12 s (bands at 23 k-points) and 15 s (bands at 97 k-points) on 4 vCPUs (AMD EPYC).", "r²SCAN+SOC single point with band energies (8 atoms, 128 k-points, bands at 12 k-points): 19 s on 4 vCPUs (AMD EPYC).", "r²SCAN+SOC single point with band energies (8 atoms, 128 k-points, with a search for the band edges over many further k-points): 9 s on 16 vCPUs (AMD EPYC).", "Together these used 30 vCPU-minutes."]}}